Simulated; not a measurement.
{"formula": "KNaMoO2F4", "space_group": "P4/nmm", "property": "band gap under pressure", "method": {"name": "r²SCAN, from cells of slightly less and more volume with the shape and atoms relaxed, at 0 K", "program": "dft", "known_error": "In our tests of r²SCAN on nine mostly stiff crystals without moments, the gap's dE/d ln V was on average 1.0 eV from the measured one and its dE/dP 7 meV per GPa, though a soft crystal's error per GPa can be many times that."}, "notes": ["The remaining notes are on the crystal's structure and ground state.", "The gap in r²SCAN is typically 20 to 30% too narrow, by our tests."], "caution": "Some of these results are doubtful; see the notes after them.", "structure": {"origin_choice": 2, "cell": {"a": 5.953, "c": 8.307}, "sites": [["K", "2a", 0.75, 0.25, 0], ["Na", "2c", 0.25, 0.25, 0.2755], ["Mo", "2c", 0.25, 0.25, 0.7593], ["O", "2c", 0.25, 0.25, 0.5489], ["O", "2c", 0.25, 0.25, 0.9789], ["F", "8j", 0.0206, 0.0206, 0.7673]], "relaxed_in": "r²SCAN", "starting_structure": "a calculated one from the Materials Project"}, "values": {"gap_slope_with_pressure_meV_per_GPa": -6.9, "gap_slope_with_log_volume_eV": 0.23, "least_direct_gap_slope_with_log_volume_eV": 0.21, "hydrostatic_bulk_modulus_GPa": 32.8}, "ground_state": {"method": "r²SCAN", "program": "dft", "energy_above_hull_meV_per_atom": 158, "band_gap_eV": 1.97, "magnetic_order": "none"}, "notes_on_the_results": {"notes": ["With 2% less and more volume (steps of 0.02 in ln V), and the shape and atoms relaxed, the pressure changes by +0.70 and −0.61 GPa, which is a bulk modulus of 32.8 GPa. Each 1% of volume changes a by 0.35% and c by 0.29%.", "The r²SCAN gap changes by −4 meV when squeezed and by +5 meV when stretched, so dE/d ln V is 0.23 eV and dE/dP is −6.9 meV per GPa.", "The gap stays direct, so the least direct gap has nearly the same slope.", "A small strain leads to a lower energy, so the structure may be unstable, and these results are for it with its symmetry kept.", "A slope of under 1 eV in the volume is within the method's error, so even its sign is unsure."]}, "run_times": {"this_property": ["r²SCAN relaxation in a fixed cell, 7 runs (18 atoms, 150 k-points): from 9 s (4 steps) to 16 s (7 steps) on 16 vCPUs (AMD EPYC), summing to 87 s.", "r²SCAN single point with band energies, 3 runs (18 atoms, 36 k-points, bands at 16 k-points): 11 to 15 s each on 4 vCPUs (AMD EPYC), summing to 38 s.", "Together these used 26 vCPU-minutes."]}}